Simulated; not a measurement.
{"formula": "NiFe2O4", "space_group": "Imma", "property": "relaxed structure and ground state", "method": {"name": "PBE+U (U = 6.2 eV on Ni and 3.5 eV on Fe)", "program": "dft", "in_general": "The crystal is relaxed with density functional theory in a plane-wave PAW code, using PBE+U, with spin. That is PBE, a GGA functional, with Dudarev's U of 2.4 eV on V, 2.8 eV on Cr, 3.9 eV on Mn, 3.5 eV on Fe, 3.32 eV on Co, 6.2 eV on Ni, 4.38 eV on Mo and 6.2 eV on W. DFT starts from a learned potential's guess (PET-MAD or PET-OMat) where that lies near the starting structure, and from the starting structure too where the guess goes far. A few collinear magnetic orders are tried wherever a moment survives, and the relaxation keeps the starting symmetry unless such an order, or an order of the orbitals, lowers it. All this is at 0 K, for perfectly ordered crystals, without zero-point energy, spin–orbit coupling or long-range dispersion forces. Each U acts on the metal's d orbitals, made orthogonal to its neighbours' orbitals. The values are those that Wang et al. use (2021, Sci. Rep. 11, 15496), but we refitted V's, Cr's and Fe's to measured enthalpies, since theirs act on other orbitals and are too strong on these. With a U the d electrons can settle in several states. So where a magnetic ion's electrons have a choice of orbitals, or a magnet has little or no gap, the DFT code searches for the lowest state within the cell. Where its orbitals have less symmetry than the crystal, the atoms are free to follow.", "caveats": ["The reference energies of O₂, F₂, Cl₂ and each metal with a U, and most values of U, were fitted to measured formation enthalpies, which may have included this crystal's.", "The real crystal is a cubic inverse spinel, with Ni and Fe mixed on the octahedral sites. This is an ordered model of it, in Imma, whose a and b axes lie at 45° to the cube's."]}, "values": {"volume_Å3_per_atom": 10.8, "density_g_per_cm3": 5.15, "formation_energy_eV_per_atom": -1.559, "band_gap_eV": 1.27, "least_direct_gap_eV": 1.81, "magnetic_order": "ferrimagnetic", "net_spin_moment_μB_per_formula_unit": 2.0, "largest_atomic_spin_moment_μB": 3.86}, "structure": {"cell": {"a": 5.997, "b": 5.975, "c": 8.438}, "sites": [["Ni", "4a", 0, 0, 0], ["Fe", "4c", 0.25, 0.25, 0.25], ["Fe", "4e", 0, 0.25, 0.6206], ["O", "8h", 0, 0.014, 0.249], ["O", "8i", 0.2424, 0.25, 0.0103]], "relaxed_in": "PBE+U (U = 6.2 eV on Ni and 3.5 eV on Fe)", "starting_structure": "a calculated one from the Materials Project", "before_relaxation": {"space_group": "Imma", "cell": {"a": 5.878, "b": 5.881, "c": 8.26}, "sites": [["Ni", "4a", 0, 0, 0], ["Fe", "4c", 0.25, 0.25, 0.25], ["Fe", "4e", 0, 0.25, 0.6225], ["O", "8h", 0, 0.0135, 0.2477], ["O", "8i", 0.2404, 0.25, 0.0084]]}}, "notes_on_the_results": {"notes": ["Relaxed NiFe₂O₄: space group Imma, 14 atoms in the primitive cell, 10.80 Å³ per atom, 5.15 g/cm³", "Neighbours: Ni has 6 O (4 at 2.09 and 2 at 2.10 Å) [NiO₆ octahedron, angles 86 to 94°]. Fe1 has 6 O (2 at 2.02 and 4 at 2.06 Å) [FeO₆ octahedron, angles 87 to 93°]. Fe2 has 4 O (2 at 1.90 and 2 at 1.92 Å) [FeO₄ tetrahedron]. O1 has 3 Fe (1 at 1.92 and 2 at 2.06 Å) and 1 Ni at 2.10 Å. O2 has 2 Fe at 1.90 and 2.02 Å and 2 Ni at 2.09 Å. The shortest Ni–Ni distance is 2.99 Å, Ni–Fe 2.99 Å and Fe–Fe 3.00 Å.", "Formation energy: −1.559 eV per atom, from Ni's fitted energy, Fe's fitted energy and O₂'s fitted energy.", "Magnetism: ferrimagnetic, with a net moment of 2.00 μB per formula unit (μ₀M = 0.308 T). Spins are parallel out to 3.00 Å, and opposed in all of the Fe1–Fe2 pairs at 3.47 Å and in all of the Fe2–Ni pairs at 3.50 Å. The moments within atomic spheres, whose radii are about 0.4 of each atom's shortest bond and so grow with it, are Ni 1.66, Fe1 3.86, Fe2 −3.64, O1 0.09 μB.", "This is the lowest state found from 19 collinear starts. On the structure relaxed from parallel spins, rougher runs with fewer k-points give the states these energies in meV per Ni or Fe atom, by the share of pairs that are opposed: this order (none of Ni–Ni at 3.01 Å, none of Fe1–Ni at 3.01 Å, all of Fe1–Fe2 at 3.49 Å and all of Fe2–Ni at 3.57 Å), −227; all of Ni–Ni at 3.01 Å, half of Fe1–Ni at 3.01 Å, all of Fe1–Fe2 at 3.49 Å and half of Fe2–Ni at 3.57 Å, −194; none of Ni–Ni at 3.01 Å, all of Fe1–Ni at 3.01 Å, all of Fe1–Fe2 at 3.49 Å and none of Fe2–Ni at 3.57 Å, −162; Fe opposed to Ni (none of Ni–Ni at 3.01 Å, all of Fe1–Ni at 3.01 Å, none of Fe1–Fe2 at 3.49 Å and all of Fe2–Ni at 3.57 Å), −73; parallel, 0. With each relaxed and with the full k-points, this state lies 236 meV per Ni or Fe atom below parallel spins. The list leaves out further states, from −154 up.", "Occupations of the d shells' natural orbitals, out of 1 for each spin, with U = 3.5 eV on Fe and 6.2 eV on Ni: Ni, majority 1.00 × 3, 0.99 × 2 and minority 1.00 × 3, 0.15 × 2; Fe1, majority 1.00 × 3, 0.99, 0.98 and minority 0.31, 0.30, 0.10, 0.09, 0.08; Fe2, majority 1.00 × 2, 0.99 × 3 and minority 0.23 × 2, 0.22, 0.14 × 2.", "Band gap (PBE+U): 1.27 eV, from the top of the valence bands at Γ in the majority spin to the bottom of the conduction bands at Γ in the other. The least direct gap within one spin is 1.81 eV, at Γ."]}, "run_times": {"this_calculation": ["PBE+U single point, 24 runs: from 7 s (14 atoms, 4×4×4 k-mesh, light settings) to 2.0 min (28 atoms, 36 k-points, spin-polarised, light settings) on 4 vCPUs (Intel Xeon), summing to 12 min.", "PBE+U relaxation (14 atoms, 5×5×5 k-mesh, spin-polarised, 6 steps): 68 s on 16 vCPUs (Intel Xeon).", "PBE+U relaxation (14 atoms, 4×4×4 k-mesh, spin-polarised, 8 steps): 77 s on 4 vCPUs (Intel Xeon).", "PBE+U single point with band energies (14 atoms, 300 k-points, bands at 93 k-points, spin-polarised): 41 s on 16 vCPUs (Intel Xeon).", "PBE+U single point with band energies (14 atoms, 300 k-points, bands at 4 k-points, spin-polarised): 41 s on 4 vCPUs (AMD EPYC).", "Together these used 86 vCPU-minutes."]}}